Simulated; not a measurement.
{"formula": "MgRhSn", "space_group": "P-62m", "property": "Bader charges", "method": {"name": "r²SCAN, with Bader's analysis of the density", "program": "our DFT code", "known_error": "In our tests on over 100 crystals, our DFT code's and VASP's mean charges of an element differed by 0.01 e in the median, and by about 0.3 e at most, in perchlorates, where our DFT code's match a calculation with all the electrons."}, "notes": ["Sites are numbered by element in the order of the structure's list, and are given only where an element's atoms differ by 0.05 e or more.", "A Bader charge is not an oxidation state: in a salt it's usually smaller, and in an alloy it also counts how the atoms share the space.", "Our own script averages the atoms' charges, and gives any maximum of the density on a bond between two like atoms of a non-metal or metalloid to those atoms.", "Electrons between the atoms, as in an electride, count as an atom's unless the density has a maximum there.", "The values leave out spin–orbit coupling."], "caution": "The crystal's structure or ground state is in some doubt; see the notes after the results.", "values": {"mean_charges_e": {"Mg": 1.6, "Rh": -1.52, "Sn": -0.08}, "charges_of_unlike_sites_e": {"Rh1": -1.34, "Rh2": -1.61}, "mean_basin_volumes_Å3": {"Mg": 5.9, "Rh": 25.2, "Sn": 22.9}}, "structure": {"cell": {"a": 7.495, "c": 3.333}, "sites": [["Mg", "3f", 0.3849, 0, 0], ["Rh", "1a", 0, 0, 0], ["Rh", "2d", "1/3", "2/3", 0.5], ["Sn", "3g", 0.7152, 0, 0.5]], "relaxed_in": "r²SCAN", "starting_structure": "a calculated one from the Alexandria database"}, "ground_state": {"method": "r²SCAN", "program": "our DFT code", "energy_above_hull_meV_per_atom": 46, "magnetic_order": "none"}, "notes_on_the_results": {"notes": ["The remaining notes are on the crystal's structure and ground state.", "Another structure of this formula, one from Alexandria in space group P4/nmm, lies 36 meV per atom below the crystal."]}, "run_times": {"this_property": ["Our DFT code, r²SCAN single point with Bader charges (9 atoms, 735 k-points): 20 s on 4 vCPUs (AMD EPYC)."]}}